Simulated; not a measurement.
{"material": "Ta₃Sn on Si(111)", "family": "metallic compounds on silicon and germanium", "design": {"semiconductor": "Si", "face": "(111)", "contact": "Ta3Sn"}, "name": "Ta₃Sn on Si(111)", "semiconductor": "Si", "semiconductor_face": "(111)", "contact": "Ta3Sn", "contact_structure": "relaxed from COD 4123983", "contact_space_group": "Pm-3n", "spin": "none, so any magnetic order is left out", "terminating_element": null, "segregated_element": null, "method": "Periodic cells of alternating semiconductor and contact, each with two interfaces and its own orientation of the contact, which takes the strain. The learned potential PET-MAD chose each cell's endings and arrangement. Our DFT code then relaxed all but the semiconductor's middle in r²SCAN (PAW, 480 eV). A barrier joins r²SCAN's Fermi level to the bulk's HSE06 band edges through the electrostatic potential in that middle, with spin–orbit coupling in the valence edge. It and the interface energy are means of the cell's two interfaces. The interface energy is against the bulk semiconductor and the strained contact, whose strain energy is the learned potential's, at the chemical potentials given, which are in the middle of any range that is left free, and against the pure element for any added atoms. That with no reservoir has each cell at the potentials that favour it least, of those that the two crystals allow. A relaxation has settled once its forces are under 0.12 eV/Å and the next step promises under 0.03 eV, or once they are under 0.35 eV/Å and two steps have gained under 0.03 eV.", "check_against_measurements": {"summary": "This method failed its comparison with measurements on such contacts. Against published barriers of 12 compound contacts on Si and Ge, half of them sputtered nitrides and most with one reading, it was 0.30 eV off (root mean square). The difference between two contacts was 0.36 eV off, which is worse than the 0.26 eV of predicting none, and had the right sign in only 7 of 18 pairs that differ by 0.2 eV or more. Three of the nitrides, including the worst miss, had an amorphous layer at the interface, which the calculation lacks, but it fails without them too. SiGe and interface energies are unchecked. So these values are this method's, and aren't known to be a real contact's.", "properties": {}}, "notes": ["every interface is clean and at 0 K; the search lets the outer 3 to 4 Å of each crystal mix, which for a reactive metal can take up most or all of the contact, as that may be only 11 Å thick", "the search is short and can miss the lowest arrangement, and the barriers have no image lowering or band bending", "the k-mesh is shifted to leave out the zone's centre, so states at a band's very edge aren't sampled; a negative barrier means that the Fermi level lies in the band, and its size is rough", "VASP supplied the band edges' small steps from the k-mesh to the true extrema, and the spin–orbit shift"], "caution": "Some of these results are doubtful; see the notes after them.", "electron_barrier_eV": 0.37, "hole_barrier_eV": 0.75, "hse06_band_gap_eV": 1.12, "interface_energy_J_per_m2": 0.4, "interface_energy_with_no_reservoir_J_per_m2": 0.47, "values_are": "means over the cells", "cells_without_a_result": 0, "barrier_standard_error_eV": 0.1, "barrier_standard_error_is": "from the 0.14 eV by which such a contact's cells usually scatter", "chemical_potentials_against_the_elements_eV": {"Si": 0.0, "Ta": -0.08, "Sn": -0.23}, "cells": [{"contact_face": "(111)", "contact_strains_percent": [2.8, 2.8], "area_angstrom2": 51.3, "formula": "Si61Sn7Ta28", "electron_barrier_eV": 0.3, "hole_barrier_eV": 0.82, "interface_energy_J_per_m2": 0.35, "rough_electron_barriers_at_the_semiconductors_upper_and_lower_faces_from_the_field_in_its_middle_eV": [0.39, 0.21], "depth_of_the_deepest_atom_whose_bonding_differs_from_the_bulks_angstrom": 4.0, "k_mesh": [4, 4, 1], "largest_force_eV_per_angstrom": 0.053, "relaxation_settled": true, "thickest_mixed_layer_angstrom": 2.5, "contact_atoms": 35, "contact_atoms_over_3.6_angstrom_from_the_semiconductors": 17, "structure_from_the_learned_potential": {"lattice_angstrom": [[7.693, 0.0, 0.0], [-3.846, 6.662, 0.0], [1.329, 2.733, 35.383]], "species": ["Sn", "Ta", "Ta", "Ta", "Sn", "Ta", "Ta", "Ta", "Si", "Si", "Si", "Si", "Si", "Ta", "Si", "Ta", "Si", "Si", "Si", "Si", "Si", "Si", "Si", "Si", "Si", "Si", "Si", "Si", "Si", "Si", "Si", "Si", "Si", "Si", "Si", "Si", "Si", "Si", "Si", "Si", "Si", "Si", "Si", "Si", "Si", "Si", "Si", "Si", "Si", "Si", "Si", "Si", "Si", "Si", "Si", "Si", "Si", "Si", "Si", "Si", "Si", "Si", "Si", "Si", "Ta", "Si", "Si", "Ta", "Si", "Si", "Si", "Si", "Si", "Ta", "Ta", "Ta", "Sn", "Ta", "Ta", "Ta", "Sn", "Ta", "Ta", "Ta", "Sn", "Ta", "Ta", "Ta", "Sn", "Ta", "Ta", "Ta", "Sn", "Ta", "Ta", "Ta"], "cartesian_positions_angstrom": [[0.312, 5.834, -14.534], [6.135, 1.306, -13.866], [1.293, 3.081, -13.858], [-2.488, 6.466, -13.858], [4.26, 3.711, -13.254], [3.268, 1.132, -12.339], [2.16, 5.639, -12.261], [-0.628, 3.947, -12.101], [0.388, 1.378, -11.993], [5.583, 1.733, -11.29], [-2.017, 5.918, -11.212], [1.866, 3.196, -11.174], [0.274, 6.069, -10.525], [4.268, 3.87, -10.35], [3.485, 6.438, -10.255], [-0.293, 2.38, -9.563], [2.081, 3.274, -8.586], [0.044, 6.58, -8.268], [-2.041, 3.543, -8.124], [-0.089, 0.217, -7.986], [3.692, 4.606, -7.461], [2.023, 1.158, -7.501], [0.1, 4.393, -7.475], [5.609, 1.285, -7.413], [1.923, 1.11, -5.104], [0.0, 4.442, -5.104], [5.77, 1.11, -5.104], [3.846, 4.442, -5.104], [3.846, 2.221, -4.318], [1.923, 5.552, -4.318], [0.0, 2.221, -4.318], [-1.923, 5.552, -4.318], [3.846, 2.221, -1.963], [1.923, 5.552, -1.963], [0.0, 2.221, -1.963], [-1.923, 5.552, -1.963], [-1.923, 3.331, -1.178], [-3.846, 6.662, -1.178], [1.923, 3.331, -1.178], [0.0, 6.662, -1.178], [-1.923, 3.331, 1.178], [-3.846, 6.662, 1.178], [1.923, 3.331, 1.178], [0.0, 6.662, 1.178], [0.0, 4.442, 1.963], [1.923, 1.11, 1.963], [3.846, 4.442, 1.963], [5.77, 1.11, 1.963], [0.0, 4.442, 4.318], [1.923, 1.11, 4.318], [3.846, 4.442, 4.318], [5.77, 1.11, 4.318], [1.923, 5.552, 5.104], [3.846, 2.221, 5.104], [-1.923, 5.552, 5.104], [0.0, 2.221, 5.104], [3.781, 2.112, 7.424], [0.074, 2.13, 7.453], [1.892, 5.504, 7.479], [-1.994, 5.51, 7.472], [5.803, 3.237, 8.073], [3.796, 6.627, 8.367], [1.924, 3.322, 8.361], [-0.082, 6.549, 8.396], [4.03, 2.004, 9.993], [-1.506, 3.819, 10.272], [6.17, 0.488, 10.281], [-1.981, 6.432, 10.507], [1.931, 3.878, 10.699], [4.269, 4.237, 11.485], [0.265, 1.52, 11.62], [4.086, 0.033, 11.713], [5.458, 2.045, 12.285], [-0.13, 4.152, 12.386], [2.704, 5.872, 12.503], [2.678, 2.225, 12.603], [-2.14, 6.28, 13.491], [-0.286, 1.977, 14.12], [4.522, 3.568, 14.164], [4.651, 0.248, 14.214], [1.682, 4.128, 14.816], [2.673, 1.411, 15.607], [3.54, 6.379, 15.611], [-1.142, 4.633, 15.609], [5.534, 1.939, 16.425], [0.696, 2.44, 17.074], [3.658, 4.131, 17.065], [0.721, 5.852, 17.081], [-2.158, 6.364, 17.845], [-1.151, 3.623, 18.603], [3.556, 1.938, 18.606], [6.508, 0.201, 18.602], [1.699, 4.142, 19.268], [4.541, 4.632, 20.066], [-0.138, 6.332, 20.045], [0.664, 1.457, 20.068]]}, "structure_relaxed_in_r2scan": {"lattice_angstrom": [[7.693, 0.0, 0.0], [-3.846, 6.662, 0.0], [1.348, 2.761, 35.355]], "species": ["Sn", "Ta", "Ta", "Ta", "Sn", "Ta", "Ta", "Ta", "Si", "Si", "Si", "Si", "Si", "Ta", "Si", "Ta", "Si", "Si", "Si", "Si", "Si", "Si", "Si", "Si", "Si", "Si", "Si", "Si", "Si", "Si", "Si", "Si", "Si", "Si", "Si", "Si", "Si", "Si", "Si", "Si", "Si", "Si", "Si", "Si", "Si", "Si", "Si", "Si", "Si", "Si", "Si", "Si", "Si", "Si", "Si", "Si", "Si", "Si", "Si", "Si", "Si", "Si", "Si", "Si", "Ta", "Si", "Si", "Ta", "Si", "Si", "Si", "Si", "Si", "Ta", "Ta", "Ta", "Sn", "Ta", "Ta", "Ta", "Sn", "Ta", "Ta", "Ta", "Sn", "Ta", "Ta", "Ta", "Sn", "Ta", "Ta", "Ta", "Sn", "Ta", "Ta", "Ta"], "cartesian_positions_angstrom": [[0.301, 5.804, -14.54], [6.099, 1.265, -13.805], [1.24, 3.053, -13.845], [-2.49, 6.41, -13.82], [4.248, 3.681, -13.24], [3.302, 1.099, -12.336], [2.146, 5.555, -12.256], [-0.608, 3.961, -12.05], [0.37, 1.371, -11.986], [5.574, 1.705, -11.228], [-2.032, 5.929, -11.175], [1.846, 3.139, -11.103], [0.252, 6.07, -10.519], [4.213, 3.882, -10.349], [3.435, 6.45, -10.284], [-0.275, 2.335, -9.506], [2.127, 3.262, -8.624], [0.06, 6.585, -8.266], [-2.024, 3.562, -8.115], [-0.076, 0.2, -7.959], [3.691, 4.591, -7.454], [2.024, 1.162, -7.522], [0.113, 4.392, -7.472], [5.607, 1.304, -7.409], [1.923, 1.11, -5.104], [0.0, 4.442, -5.104], [5.77, 1.11, -5.104], [3.846, 4.442, -5.104], [3.846, 2.221, -4.318], [1.923, 5.552, -4.318], [0.0, 2.221, -4.318], [-1.923, 5.552, -4.318], [3.846, 2.221, -1.963], [1.923, 5.552, -1.963], [0.0, 2.221, -1.963], [-1.923, 5.552, -1.963], [-1.923, 3.331, -1.178], [-3.846, 6.662, -1.178], [1.923, 3.331, -1.178], [0.0, 6.662, -1.178], [-1.923, 3.331, 1.178], [-3.846, 6.662, 1.178], [1.923, 3.331, 1.178], [0.0, 6.662, 1.178], [0.0, 4.442, 1.963], [1.923, 1.11, 1.963], [3.846, 4.442, 1.963], [5.77, 1.11, 1.963], [0.0, 4.442, 4.318], [1.923, 1.11, 4.318], [3.846, 4.442, 4.318], [5.77, 1.11, 4.318], [1.923, 5.552, 5.104], [3.846, 2.221, 5.104], [-1.923, 5.552, 5.104], [0.0, 2.221, 5.104], [3.778, 2.1, 7.423], [0.086, 2.138, 7.463], [1.877, 5.517, 7.474], [-2.003, 5.486, 7.467], [5.805, 3.224, 8.127], [3.786, 6.632, 8.349], [1.942, 3.33, 8.374], [-0.115, 6.573, 8.378], [4.059, 1.953, 10.05], [-1.534, 3.762, 10.361], [6.255, 0.494, 10.308], [-1.924, 6.441, 10.569], [1.905, 3.854, 10.733], [4.19, 4.208, 11.473], [0.294, 1.544, 11.632], [4.164, 0.013, 11.727], [5.444, 2.074, 12.342], [-0.09, 4.184, 12.42], [2.719, 5.862, 12.559], [2.67, 2.2, 12.66], [-2.117, 6.276, 13.541], [-0.292, 2.002, 14.149], [4.498, 3.598, 14.201], [4.661, 0.266, 14.247], [1.671, 4.129, 14.876], [2.674, 1.429, 15.635], [3.508, 6.394, 15.621], [-1.132, 4.597, 15.62], [5.533, 1.94, 16.444], [0.707, 2.436, 17.128], [3.655, 4.159, 17.088], [0.691, 5.867, 17.107], [-2.165, 6.366, 17.852], [-1.173, 3.647, 18.593], [3.541, 1.921, 18.611], [6.525, 0.185, 18.613], [1.694, 4.133, 19.289], [4.538, 4.625, 20.079], [-0.128, 6.32, 20.071], [0.651, 1.479, 20.091]]}}, {"contact_face": "(111)", "contact_strains_percent": [2.8, 2.8], "area_angstrom2": 51.3, "formula": "Si62Sn9Ta32", "electron_barrier_eV": 0.45, "hole_barrier_eV": 0.67, "interface_energy_J_per_m2": 0.45, "rough_electron_barriers_at_the_semiconductors_upper_and_lower_faces_from_the_field_in_its_middle_eV": [0.5, 0.39], "k_mesh": [4, 4, 1], "largest_force_eV_per_angstrom": 0.199, "relaxation_settled": true, "thickest_mixed_layer_angstrom": 2.2, "contact_atoms": 41, "contact_atoms_over_3.6_angstrom_from_the_semiconductors": 25, "structure_from_the_learned_potential": {"lattice_angstrom": [[7.693, 0.0, 0.0], [-3.846, 6.662, 0.0], [-4.639, 1.366, 38.467]], "species": ["Ta", "Ta", "Ta", "Sn", "Ta", "Ta", "Ta", "Sn", "Ta", "Ta", "Ta", "Si", "Si", "Si", "Si", "Si", "Ta", "Si", "Ta", "Si", "Si", "Si", "Si", "Si", "Si", "Si", "Si", "Si", "Si", "Si", "Si", "Si", "Si", "Si", "Si", "Si", "Si", "Si", "Si", "Si", "Si", "Si", "Si", "Si", "Si", "Si", "Si", "Si", "Si", "Si", "Si", "Si", "Si", "Si", "Si", "Si", "Si", "Si", "Si", "Si", "Si", "Si", "Si", "Si", "Si", "Si", "Si", "Si", "Si", "Si", "Si", "Si", "Si", "Si", "Si", "Ta", "Ta", "Ta", "Sn", "Ta", "Ta", "Ta", "Sn", "Ta", "Ta", "Ta", "Sn", "Ta", "Ta", "Ta", "Sn", "Ta", "Ta", "Ta", "Sn", "Ta", "Ta", "Ta", "Sn", "Ta", "Ta", "Ta", "Sn"], "cartesian_positions_angstrom": [[0.795, 1.48, -15.433], [0.773, 4.988, -15.429], [5.429, 3.264, -15.418], [3.622, 1.028, -14.598], [2.711, 3.814, -13.992], [6.458, 0.426, -13.965], [-2.204, 5.541, -13.94], [-0.207, 3.168, -13.366], [0.764, 5.74, -12.389], [4.658, 2.879, -12.356], [1.786, 1.079, -12.226], [3.532, 5.552, -12.036], [-1.653, 5.062, -11.43], [2.256, 3.587, -11.414], [6.101, 1.136, -11.301], [3.806, 0.874, -10.569], [-0.1, 3.287, -10.456], [0.36, 0.585, -10.17], [1.884, 5.654, -9.744], [-1.818, 3.343, -8.454], [1.751, 3.302, -8.374], [3.864, 0.187, -8.25], [3.846, 6.597, -8.0], [-0.027, 4.55, -7.496], [3.857, 4.298, -7.561], [5.805, 1.222, -7.416], [1.912, 1.154, -7.418], [1.923, 1.11, -5.104], [0.0, 4.442, -5.104], [5.77, 1.11, -5.104], [3.846, 4.442, -5.104], [3.846, 2.221, -4.318], [1.923, 5.552, -4.318], [0.0, 2.221, -4.318], [-1.923, 5.552, -4.318], [3.846, 2.221, -1.963], [1.923, 5.552, -1.963], [0.0, 2.221, -1.963], [-1.923, 5.552, -1.963], [-1.923, 3.331, -1.178], [-3.846, 6.662, -1.178], [1.923, 3.331, -1.178], [0.0, 6.662, -1.178], [-1.923, 3.331, 1.178], [-3.846, 6.662, 1.178], [1.923, 3.331, 1.178], [0.0, 6.662, 1.178], [0.0, 4.442, 1.963], [1.923, 1.11, 1.963], [3.846, 4.442, 1.963], [5.77, 1.11, 1.963], [0.0, 4.442, 4.318], [1.923, 1.11, 4.318], [3.846, 4.442, 4.318], [5.77, 1.11, 4.318], [1.923, 5.552, 5.104], [3.846, 2.221, 5.104], [-1.923, 5.552, 5.104], [0.0, 2.221, 5.104], [0.03, 2.233, 7.412], [1.872, 5.566, 7.456], [3.889, 2.206, 7.463], [-1.976, 5.538, 7.539], [1.964, 3.332, 8.173], [7.603, 0.049, 8.241], [3.8, 0.001, 8.275], [-1.859, 3.278, 8.297], [2.019, 3.202, 10.485], [7.141, 0.52, 10.516], [-1.433, 2.759, 10.612], [3.63, 0.079, 10.626], [-2.443, 6.475, 11.545], [3.995, 2.542, 11.554], [0.583, 4.79, 11.617], [2.994, 4.819, 12.246], [0.556, 2.205, 12.428], [5.503, 0.584, 12.533], [-1.876, 4.184, 12.71], [2.845, 0.243, 13.735], [3.786, 3.028, 14.124], [3.78, 6.333, 14.158], [0.948, 4.499, 14.161], [-1.074, 2.378, 14.897], [-2.04, 5.079, 15.666], [1.784, 1.964, 15.668], [4.868, 0.129, 15.689], [2.837, 4.617, 16.431], [-0.064, 0.67, 17.101], [4.675, 2.407, 17.114], [-0.018, 4.099, 17.118], [2.811, 0.183, 17.854], [1.825, 6.323, 18.598], [4.8, 4.617, 18.608], [1.83, 2.903, 18.613], [-1.029, 2.392, 19.34], [-0.04, 5.115, 20.074], [0.835, 0.179, 20.081], [3.815, 1.884, 20.08], [2.818, 4.612, 20.848], [-1.993, 4.1, 21.579], [0.937, 2.378, 21.593], [5.669, 0.702, 21.588], [2.818, 0.178, 22.236]]}, "structure_relaxed_in_r2scan": {"lattice_angstrom": [[7.693, 0.0, 0.0], [-3.846, 6.662, 0.0], [-4.758, 1.364, 38.494]], "species": ["Ta", "Ta", "Ta", "Sn", "Ta", "Ta", "Ta", "Sn", "Ta", "Ta", "Ta", "Si", "Si", "Si", "Si", "Si", "Ta", "Si", "Ta", "Si", "Si", "Si", "Si", "Si", "Si", "Si", "Si", "Si", "Si", "Si", "Si", "Si", "Si", "Si", "Si", "Si", "Si", "Si", "Si", "Si", "Si", "Si", "Si", "Si", "Si", "Si", "Si", "Si", "Si", "Si", "Si", "Si", "Si", "Si", "Si", "Si", "Si", "Si", "Si", "Si", "Si", "Si", "Si", "Si", "Si", "Si", "Si", "Si", "Si", "Si", "Si", "Si", "Si", "Si", "Si", "Ta", "Ta", "Ta", "Sn", "Ta", "Ta", "Ta", "Sn", "Ta", "Ta", "Ta", "Sn", "Ta", "Ta", "Ta", "Sn", "Ta", "Ta", "Ta", "Sn", "Ta", "Ta", "Ta", "Sn", "Ta", "Ta", "Ta", "Sn"], "cartesian_positions_angstrom": [[0.788, 1.514, -15.445], [0.78, 5.053, -15.508], [5.392, 3.318, -15.417], [3.603, 1.072, -14.654], [2.707, 3.881, -14.034], [6.442, 0.509, -14.014], [-2.241, 5.608, -13.988], [-0.18, 3.246, -13.42], [0.763, 5.813, -12.444], [4.675, 2.929, -12.424], [1.781, 1.13, -12.251], [3.519, 5.617, -12.1], [-1.611, 5.15, -11.483], [2.353, 3.58, -11.415], [6.075, 1.179, -11.34], [3.805, 0.939, -10.613], [-0.048, 3.34, -10.512], [0.32, 0.57, -10.232], [1.874, 5.595, -9.871], [-1.773, 3.301, -8.467], [1.72, 3.273, -8.366], [3.872, 0.179, -8.301], [3.872, 6.56, -8.043], [-0.028, 4.55, -7.485], [3.86, 4.259, -7.578], [5.824, 1.191, -7.429], [1.914, 1.139, -7.414], [1.923, 1.11, -5.104], [0.0, 4.442, -5.104], [5.77, 1.11, -5.104], [3.846, 4.442, -5.104], [3.846, 2.221, -4.318], [1.923, 5.552, -4.318], [0.0, 2.221, -4.318], [-1.923, 5.552, -4.318], [3.846, 2.221, -1.963], [1.923, 5.552, -1.963], [0.0, 2.221, -1.963], [-1.923, 5.552, -1.963], [-1.923, 3.331, -1.178], [-3.846, 6.662, -1.178], [1.923, 3.331, -1.178], [0.0, 6.662, -1.178], [-1.923, 3.331, 1.178], [-3.846, 6.662, 1.178], [1.923, 3.331, 1.178], [0.0, 6.662, 1.178], [0.0, 4.442, 1.963], [1.923, 1.11, 1.963], [3.846, 4.442, 1.963], [5.77, 1.11, 1.963], [0.0, 4.442, 4.318], [1.923, 1.11, 4.318], [3.846, 4.442, 4.318], [5.77, 1.11, 4.318], [1.923, 5.552, 5.104], [3.846, 2.221, 5.104], [-1.923, 5.552, 5.104], [0.0, 2.221, 5.104], [0.043, 2.211, 7.421], [1.94, 5.553, 7.442], [3.916, 2.231, 7.452], [-1.936, 5.534, 7.558], [1.968, 3.324, 8.182], [7.644, 0.041, 8.306], [3.873, 0.013, 8.195], [-1.831, 3.265, 8.343], [1.991, 3.263, 10.508], [7.228, 0.423, 10.648], [-1.423, 2.734, 10.682], [3.825, 0.164, 10.512], [-2.205, 6.396, 11.36], [3.938, 2.589, 11.569], [0.469, 4.79, 11.611], [2.916, 4.854, 12.296], [0.579, 2.184, 12.476], [5.496, 0.692, 12.562], [-1.926, 4.187, 12.744], [2.716, 0.264, 13.675], [3.699, 3.03, 14.149], [3.666, 6.37, 14.244], [0.834, 4.535, 14.141], [-1.156, 2.41, 14.918], [-2.164, 5.088, 15.65], [1.681, 1.99, 15.655], [4.759, 0.158, 15.662], [2.712, 4.63, 16.444], [-0.192, 0.705, 17.081], [4.578, 2.406, 17.124], [-0.15, 4.148, 17.134], [2.689, 0.212, 17.835], [1.714, 6.372, 18.626], [4.709, 4.645, 18.609], [1.701, 2.927, 18.629], [-1.144, 2.422, 19.335], [-0.18, 5.14, 20.046], [0.69, 0.203, 20.088], [3.709, 1.916, 20.043], [2.694, 4.635, 20.848], [-2.114, 4.131, 21.575], [0.786, 2.44, 21.578], [5.545, 0.751, 21.59], [2.697, 0.229, 22.219]]}}], "notes_on_the_results": {"notes": ["in all of its cells the two crystals have mixed, so the interface isn't abrupt: the barrier there is that of the mixed layer found, and not of the contact's own crystal and face, and the interface energy includes the heat of that reaction, as far as this thin cell and short search let it go", "the search could add or remove atoms at the chemical potentials given, as if from a reservoir, and the interface energy includes what that gained; had the two crystals been their only source, with pure elements left over, the same cells would give 0.47 J/m², or less if those elements reacted in turn"]}, "run_times": ["structure search with the learned potential PET-MAD, 2 runs (96 to 103 atoms): 552 to 625 s each on 16 vCPUs (AMD EPYC).", "r²SCAN relaxation in our DFT code, 2 runs (96 to 103 atoms): 137 to 635 s each on 16 vCPUs (AMD EPYC, Intel Xeon).", "r²SCAN single point in our DFT code (96 atoms): 271 s on 16 vCPUs (AMD EPYC).", "r²SCAN single point in our DFT code (103 atoms): 95 s on 16 vCPUs (Intel Xeon)."]}